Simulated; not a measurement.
{"formula": "Ca4Ni2RuC5", "space_group": "C2/m", "property": "magnetic ground state among collinear orders", "method": {"name": "r²SCAN", "program": "dft", "known_error": "On metals with no moment on V to Ni or in an f shell in our tests, it told rightly whether a magnet has a net moment or is an antiferromagnet in 4 of 7, gave moments to 7 of 18 that have no magnetic order, and made weak magnets' moments several times too large. Its competing phases and elements may have used any of our builds. Put on one zero, their energies agreed within 0.13 meV per atom in nine of ten, but about one magnetic run in fifty ended in another state."}, "notes": ["The moments are spins alone, and a site's is that within a sphere whose radius is about 0.4 of its atom's shortest bond.", "The polarisation is averaged over about 0.1 eV."], "caution": "Some of these results are doubtful; see the notes after them.", "structure": {"cell": {"a": 11.036, "b": 3.902, "c": 9.69, "beta": 112.6}, "sites": [["Ca", "4i", 0.1, 0, 0.3946], ["Ca", "4i", 0.253, 0, 0.8374], ["Ni", "4i", 0.4593, 0, 0.166], ["Ru", "2a", 0, 0, 0], ["C", "2b", 0, 0.5, 0], ["C", "4i", 0.3276, 0, 0.3919], ["C", "4i", 0.3978, 0, 0.312]], "relaxed_in": "r²SCAN", "starting_structure": "a calculated one, made by putting other elements into a structure from the Materials Project or the Crystallography Open Database and relaxing it with the learned potential PET-OMat"}, "values": {"magnetic_order": "ferromagnetic", "kind_of_order_is_decided_in_this_method": false, "net_moment_μB_per_formula_unit": 0.3, "magnetisation_T": 0.018, "site_moments_μB": {"Ni": 0.07, "Ru": 0.14}, "spin_polarisation_at_fermi_level_percent": 11, "list_of_orders": [{"order": "spins opposed in none of the Ru–Ru pairs at 5.85 Å and all at 9.33 Å", "energy_meV_per_magnetic_atom": -0.8}, {"order": "parallel spins", "energy_meV_per_magnetic_atom": 0}, {"order": "spins opposed in all of the Ru–Ru pairs at 5.85 Å and all at 9.33 Å", "energy_meV_per_magnetic_atom": 0.1}, {"order": "spins opposed in all of the Ru–Ru pairs at 5.85 Å and none at 9.33 Å", "energy_meV_per_magnetic_atom": 0.2}]}, "ground_state": {"method": "r²SCAN", "program": "dft", "energy_above_hull_meV_per_atom": 40}, "notes_on_the_results": {"notes": ["By their coarse meshes of k-points, the list's energies can be several meV off.", "The magnetic order is undecided, since the lowest states are too close to rank with confidence. One of them has opposed spins and no net moment, and the values are for another. DFT often gives a metal weak moments that the real one lacks, so this one's may not be real.", "This is the lowest state found from six collinear starts. The list's distances and energies, per Ru, are from rougher runs with fewer k-points, on the structure relaxed from parallel spins. With the two compared states relaxed and with the full k-points, none of them lies lower. The list leaves out the state without moments, which lies at +13.3."]}}